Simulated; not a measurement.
{"material": "amorphous B₀.₈Dy₀.₂O₁.₅ on 4H-SiC", "family": "amorphous insulators on GaN and silicon carbide", "design": {"channel": "4H-SiC", "host": "B", "guest": "Dy", "share": 0.2, "nitrogen": 0}, "what": "one periodic stack of amorphous B₀.₈Dy₀.₂O₁.₅ and 4H-SiC(0001), with two interfaces", "formula": "Dy9B37C120H24O81Si120", "method": "Quenched from the melt with the learned potential PET-MAD, and partly relaxed in r²SCAN (our DFT code) with the channel's inner planes held. The barriers use this stack's line-up, HSE06 edges for the channel, and dielectric-dependent PBE0 edges for the vibrating glass. The channel is two mirrored halves, whose backs are capped with hydrogen and face each other across a gap.", "check_against_measurements": {"summary": "Barriers for holes were compared with 18 photoemission values from three groups, mostly of simple oxides on GaN. A change of insulator within one group's values was 0.63 eV off, against 1.03 eV for predicting no change, but among the metal oxides alone it was hardly better than predicting no change. Barriers for electrons failed the same check (1.6 eV off, no better than no change), and oxynitrides, the interface's own dipole and the other properties are unchecked.", "properties": {"barrier for holes": {"bar": "missed, with an error in a change of 0.63 eV, where 0.5 was allowed and predicting no change gives 1.03", "least_change_taken_as_resolved": "0.65 eV"}}, "failed": {"barrier for electrons": "an error in a change of 1.63 eV, against a bar of 0.50 and 1.60 for predicting no change"}}, "known_limit": "Against 12 measured cases on GaN and SiC, ten of this method's conduction edges were within about 0.8 eV, as often high as low. MgO's was about 3 eV too low, and that of an oxide of Al and Ti 1.5 eV too high. So a change in the barrier for electrons between insulators was no better than predicting none. Where our DFT code holds a lanthanide's 4f shell in the core, it uses pslibrary's PAW files with an added f projector. That projector was set by agreement with VASP, so a repeat in VASP isn't wholly independent.", "caveats": ["The learned potential treated Dy as Y. DFT has Dy with its 4f shell in the core, so the edges leave out any 4f levels.", "By our own rule, a cell is partly crystallised if its cations' strongest Bragg peak is over half a perfect crystal's. Glassy ones have 0.15 to 0.4 of it, and some lie between.", "The hybrid's gaps of these glasses can miss those of real films by about 2 eV either way. Silica's is 9.9 eV against a measured 8.9 (Afanas'ev and Stesmans, 2000), and MgO's barriers on GaN are 2.3 eV for holes and 0.1 for electrons, against a measured 1.2 and 2.8 (Supardan and colleagues, 2019)."], "quench_ps": 13.8, "partly_crystallised": false, "strongest_bragg_peak_of_the_cations": 0.153, "barriers_ev": {"electrons": 3.438, "holes": 1.941}, "r2scan_gap_at_one_k_point_ev": 2.159, "largest_force_left_ev_angstrom": 0.49, "structure_from_learned_potential": {"lattice_angstrom": [[9.228, 5.328, 0.0], [-9.228, 5.328, 0.0], [0.0, 0.0, 47.415]], "sites_fractional": [["Si", 0.0004, 0.5003, 0.5765], ["Si", 0.1611, 0.8315, 0.5753], ["Si", 0.9969, 0.9997, 0.5768], ["Si", 0.1659, 0.3328, 0.5799], ["Si", 0.3232, 0.6605, 0.5789], ["Si", 0.3277, 0.1624, 0.5798], ["Si", 0.4979, 0.5001, 0.5776], ["Si", 0.6717, 0.8333, 0.5776], ["Si", 0.5004, 0.0042, 0.5781], ["Si", 0.6594, 0.3284, 0.5766], ["Si", 0.8349, 0.6658, 0.5763], ["Si", 0.8337, 0.1689, 0.5777], ["C", 0.1643, 0.6668, 0.5633], ["C", 0.3314, 0.998, 0.565], ["C", 0.164, 0.1656, 0.5655], ["C", 0.3301, 0.4994, 0.565], ["C", 0.4983, 0.8311, 0.5681], ["C", 0.4941, 0.3301, 0.5649], ["C", 0.6684, 0.6667, 0.5643], ["C", 0.8322, 0.002, 0.5643], ["C", 0.6666, 0.1658, 0.5638], ["C", 0.8304, 0.4966, 0.565], ["C", 0.9969, 0.8341, 0.5632], ["C", 0.9999, 0.3333, 0.565], ["Si", 0.1666, 0.6665, 0.5241], ["Si", 0.3333, 0.0002, 0.5249], ["Si", 0.1665, 0.1669, 0.5253], ["Si", 0.3322, 0.4996, 0.5252], ["Si", 0.4994, 0.8326, 0.5257], ["Si", 0.4982, 0.3323, 0.5251], ["Si", 0.6671, 0.6668, 0.5246], ["Si", 0.8333, 0.0006, 0.5245], ["Si", 0.6668, 0.1665, 0.5244], ["Si", 0.8326, 0.4991, 0.5247], ["Si", 0.9993, 0.8338, 0.5239], ["Si", 0.0002, 0.3332, 0.525], ["C", 0.1667, 0.5, 0.5117], ["C", 0.3333, 0.8333, 0.5117], ["C", 0.1667, 1.0, 0.5117], ["C", 0.3333, 0.3333, 0.5117], ["C", 0.5, 0.6667, 0.5117], ["C", 0.5, 0.1667, 0.5117], ["C", 0.6667, 0.5, 0.5117], ["C", 0.8333, 0.8333, 0.5117], ["C", 0.6667, 1.0, 0.5117], ["C", 0.8333, 0.3333, 0.5117], ["C", 0.0, 0.6667, 0.5117], ["C", 0.0, 0.1667, 0.5117], ["Si", 0.1667, 0.5, 0.4718], ["Si", 0.3333, 0.8333, 0.4718], ["Si", 0.1667, 1.0, 0.4718], ["Si", 0.3333, 0.3333, 0.4718], ["Si", 0.5, 0.6667, 0.4718], ["Si", 0.5, 0.1667, 0.4718], ["Si", 0.6667, 0.5, 0.4718], ["Si", 0.8333, 0.8333, 0.4718], ["Si", 0.6667, 1.0, 0.4718], ["Si", 0.8333, 0.3333, 0.4718], ["Si", 0.0, 0.6667, 0.4718], ["Si", 0.0, 0.1667, 0.4718], ["C", 0.1667, 0.6667, 0.4585], ["C", 0.3333, 0.0, 0.4585], ["C", 0.1667, 0.1667, 0.4585], ["C", 0.3333, 0.5, 0.4585], ["C", 0.5, 0.8333, 0.4585], ["C", 0.5, 0.3333, 0.4585], ["C", 0.6667, 0.6667, 0.4585], ["C", 0.8333, 0.0, 0.4585], ["C", 0.6667, 0.1667, 0.4585], ["C", 0.8333, 0.5, 0.4585], ["C", 0.0, 0.8333, 0.4585], ["C", 0.0, 0.3333, 0.4585], ["Si", 0.1667, 0.6667, 0.4186], ["Si", 0.3333, 0.0, 0.4186], ["Si", 0.1667, 0.1667, 0.4186], ["Si", 0.3333, 0.5, 0.4186], ["Si", 0.5, 0.8333, 0.4186], ["Si", 0.5, 0.3333, 0.4186], ["Si", 0.6667, 0.6667, 0.4186], ["Si", 0.8333, 0.0, 0.4186], ["Si", 0.6667, 0.1667, 0.4186], ["Si", 0.8333, 0.5, 0.4186], ["Si", 0.0, 0.8333, 0.4186], ["Si", 0.0, 0.3333, 0.4186], ["C", 1.0, 0.5, 0.4055], ["C", 0.1667, 0.8333, 0.4055], ["C", 0.0, 0.0, 0.4055], ["C", 0.1667, 0.3333, 0.4055], ["C", 0.3333, 0.6667, 0.4055], ["C", 0.3333, 0.1667, 0.4055], ["C", 0.5, 0.5, 0.4055], ["C", 0.6667, 0.8333, 0.4055], ["C", 0.5, 1.0, 0.4055], ["C", 0.6667, 0.3333, 0.4055], ["C", 0.8333, 0.6667, 0.4055], ["C", 0.8333, 0.1667, 0.4055], ["Si", 1.0, 0.5, 0.3656], ["Si", 0.1667, 0.8333, 0.3656], ["Si", 0.0, 0.0, 0.3656], ["Si", 0.1667, 0.3333, 0.3656], ["Si", 0.3333, 0.6667, 0.3656], ["Si", 0.3333, 0.1667, 0.3656], ["Si", 0.5, 0.5, 0.3656], ["Si", 0.6667, 0.8333, 0.3656], ["Si", 0.5, 1.0, 0.3656], ["Si", 0.6667, 0.3333, 0.3656], ["Si", 0.8333, 0.6667, 0.3656], ["Si", 0.8333, 0.1667, 0.3656], ["C", 0.1667, 0.6667, 0.3523], ["C", 0.3333, 0.0, 0.3523], ["C", 0.1667, 0.1667, 0.3523], ["C", 0.3333, 0.5, 0.3523], ["C", 0.5, 0.8333, 0.3523], ["C", 0.5, 0.3333, 0.3523], ["C", 0.6667, 0.6667, 0.3523], ["C", 0.8333, 0.0, 0.3523], ["C", 0.6667, 0.1667, 0.3523], ["C", 0.8333, 0.5, 0.3523], ["C", 0.0, 0.8333, 0.3523], ["C", 0.0, 0.3333, 0.3523], ["H", 0.1667, 0.6667, 0.3297], ["H", 0.3333, 0.0, 0.3297], ["H", 0.1667, 0.1667, 0.3297], ["H", 0.3333, 0.5, 0.3297], ["H", 0.5, 0.8333, 0.3297], ["H", 0.5, 0.3333, 0.3297], ["H", 0.6667, 0.6667, 0.3297], ["H", 0.8333, 0.0, 0.3297], ["H", 0.6667, 0.1667, 0.3297], ["H", 0.8333, 0.5, 0.3297], ["H", 0.0, 0.8333, 0.3297], ["H", 0.0, 0.3333, 0.3297], ["Si", 0.0015, 0.5049, 0.002], ["Si", 0.1623, 0.8281, 0.9999], ["Si", 0.0001, 0.0057, 0.0001], ["Si", 0.1674, 0.3403, 0.9987], ["Si", 0.3344, 0.6672, 0.0013], ["Si", 0.3313, 0.1662, 0.0001], ["Si", 0.495, 0.5064, 0.9998], ["Si", 0.6688, 0.8386, 0.9998], ["Si", 0.4929, 0.005, 0.9978], ["Si", 0.6676, 0.3404, 0.9997], ["Si", 0.8315, 0.6699, 0.0008], ["Si", 0.8386, 0.1687, 0.999], ["C", 0.169, 0.6685, 0.0144], ["C", 0.3282, 0.9985, 0.0134], ["C", 0.1672, 0.1715, 0.0126], ["C", 0.3317, 0.5017, 0.0145], ["C", 0.501, 0.8399, 0.0119], ["C", 0.4987, 0.3377, 0.0121], ["C", 0.6648, 0.6697, 0.0131], ["C", 0.8335, 0.0025, 0.0136], ["C", 0.6673, 0.1694, 0.0106], ["C", 0.8333, 0.504, 0.0138], ["C", 0.9995, 0.8369, 0.0126], ["C", 0.999, 0.3359, 0.0132], ["Si", 0.1675, 0.6671, 0.0537], ["Si", 0.3322, 0.9992, 0.053], ["Si", 0.1669, 0.1677, 0.0527], ["Si", 0.3327, 0.4997, 0.0535], ["Si", 0.5003, 0.8351, 0.0525], ["Si", 0.4996, 0.3343, 0.0527], ["Si", 0.6661, 0.6672, 0.0531], ["Si", 0.8332, 0.0004, 0.0532], ["Si", 0.6669, 0.1668, 0.0521], ["Si", 0.833, 0.5004, 0.0534], ["Si", 0.0003, 0.8344, 0.0529], ["Si", 0.9999, 0.3335, 0.053], ["C", 0.1667, 0.5, 0.0663], ["C", 0.3333, 0.8333, 0.0663], ["C", 0.1667, 1.0, 0.0663], ["C", 0.3333, 0.3333, 0.0663], ["C", 0.5, 0.6667, 0.0663], ["C", 0.5, 0.1667, 0.0663], ["C", 0.6667, 0.5, 0.0663], ["C", 0.8333, 0.8333, 0.0663], ["C", 0.6667, 1.0, 0.0663], ["C", 0.8333, 0.3333, 0.0663], ["C", 0.0, 0.6667, 0.0663], ["C", 0.0, 0.1667, 0.0663], ["Si", 0.1667, 0.5, 0.1062], ["Si", 0.3333, 0.8333, 0.1062], ["Si", 0.1667, 1.0, 0.1062], ["Si", 0.3333, 0.3333, 0.1062], ["Si", 0.5, 0.6667, 0.1062], ["Si", 0.5, 0.1667, 0.1062], ["Si", 0.6667, 0.5, 0.1062], ["Si", 0.8333, 0.8333, 0.1062], ["Si", 0.6667, 1.0, 0.1062], ["Si", 0.8333, 0.3333, 0.1062], ["Si", 0.0, 0.6667, 0.1062], ["Si", 0.0, 0.1667, 0.1062], ["C", 0.1667, 0.6667, 0.1195], ["C", 0.3333, 0.0, 0.1195], ["C", 0.1667, 0.1667, 0.1195], ["C", 0.3333, 0.5, 0.1195], ["C", 0.5, 0.8333, 0.1195], ["C", 0.5, 0.3333, 0.1195], ["C", 0.6667, 0.6667, 0.1195], ["C", 0.8333, 0.0, 0.1195], ["C", 0.6667, 0.1667, 0.1195], ["C", 0.8333, 0.5, 0.1195], ["C", 0.0, 0.8333, 0.1195], ["C", 0.0, 0.3333, 0.1195], ["Si", 0.1667, 0.6667, 0.1593], ["Si", 0.3333, 0.0, 0.1593], ["Si", 0.1667, 0.1667, 0.1593], ["Si", 0.3333, 0.5, 0.1593], ["Si", 0.5, 0.8333, 0.1593], ["Si", 0.5, 0.3333, 0.1593], ["Si", 0.6667, 0.6667, 0.1593], ["Si", 0.8333, 0.0, 0.1593], ["Si", 0.6667, 0.1667, 0.1593], ["Si", 0.8333, 0.5, 0.1593], ["Si", 0.0, 0.8333, 0.1593], ["Si", 0.0, 0.3333, 0.1593], ["C", 1.0, 0.5, 0.1725], ["C", 0.1667, 0.8333, 0.1725], ["C", 0.0, 0.0, 0.1725], ["C", 0.1667, 0.3333, 0.1725], ["C", 0.3333, 0.6667, 0.1725], ["C", 0.3333, 0.1667, 0.1725], ["C", 0.5, 0.5, 0.1725], ["C", 0.6667, 0.8333, 0.1725], ["C", 0.5, 1.0, 0.1725], ["C", 0.6667, 0.3333, 0.1725], ["C", 0.8333, 0.6667, 0.1725], ["C", 0.8333, 0.1667, 0.1725], ["Si", 1.0, 0.5, 0.2124], ["Si", 0.1667, 0.8333, 0.2124], ["Si", 0.0, 0.0, 0.2124], ["Si", 0.1667, 0.3333, 0.2124], ["Si", 0.3333, 0.6667, 0.2124], ["Si", 0.3333, 0.1667, 0.2124], ["Si", 0.5, 0.5, 0.2124], ["Si", 0.6667, 0.8333, 0.2124], ["Si", 0.5, 1.0, 0.2124], ["Si", 0.6667, 0.3333, 0.2124], ["Si", 0.8333, 0.6667, 0.2124], ["Si", 0.8333, 0.1667, 0.2124], ["C", 0.1667, 0.6667, 0.2257], ["C", 0.3333, 0.0, 0.2257], ["C", 0.1667, 0.1667, 0.2257], ["C", 0.3333, 0.5, 0.2257], ["C", 0.5, 0.8333, 0.2257], ["C", 0.5, 0.3333, 0.2257], ["C", 0.6667, 0.6667, 0.2257], ["C", 0.8333, 0.0, 0.2257], ["C", 0.6667, 0.1667, 0.2257], ["C", 0.8333, 0.5, 0.2257], ["C", 0.0, 0.8333, 0.2257], ["C", 0.0, 0.3333, 0.2257], ["H", 0.1667, 0.6667, 0.2483], ["H", 0.3333, 0.0, 0.2483], ["H", 0.1667, 0.1667, 0.2483], ["H", 0.3333, 0.5, 0.2483], ["H", 0.5, 0.8333, 0.2483], ["H", 0.5, 0.3333, 0.2483], ["H", 0.6667, 0.6667, 0.2483], ["H", 0.8333, 0.0, 0.2483], ["H", 0.6667, 0.1667, 0.2483], ["H", 0.8333, 0.5, 0.2483], ["H", 0.0, 0.8333, 0.2483], ["H", 0.0, 0.3333, 0.2483], ["B", 0.2595, 0.2494, 0.7276], ["O", 0.9828, 0.9589, 0.8121], ["O", 0.1722, 0.1103, 0.7193], ["B", 0.77, 0.6515, 0.9409], ["O", 0.2344, 0.8576, 0.7267], ["O", 0.7773, 0.4624, 0.7164], ["O", 0.2503, 0.2717, 0.7988], ["O", 0.519, 0.04, 0.6124], ["O", 0.8067, 0.5726, 0.7624], ["B", 0.8682, 0.1366, 0.6891], ["O", 0.3375, 0.0448, 0.9235], ["O", 0.9072, 0.3093, 0.7583], ["B", 0.2863, 0.935, 0.7048], ["B", 0.9036, 0.0181, 0.8029], ["B", 0.6123, 0.795, 0.6945], ["B", 0.2511, 0.5479, 0.8331], ["O", 0.0882, 0.6347, 0.9246], ["O", 0.8609, 0.6722, 0.6116], ["O", 0.993, 0.6683, 0.7256], ["B", 0.6774, 0.8199, 0.7944], ["B", 0.9576, 0.3542, 0.7344], ["Dy", 0.62, 0.6157, 0.6476], ["B", 0.8124, 0.183, 0.6404], ["O", 0.0815, 0.824, 0.7667], ["O", 0.4097, 0.7973, 0.8935], ["O", 0.4667, 0.0176, 0.9637], ["Dy", 0.1853, 0.3531, 0.6588], ["O", 0.2186, 0.4191, 0.8462], ["O", 0.1285, 0.8163, 0.6099], ["O", 0.669, 0.3558, 0.9657], ["O", 0.1547, 0.0045, 0.8671], ["O", 0.005, 0.9147, 0.6905], ["O", 0.0186, 0.5179, 0.6112], ["B", 0.4949, 0.7769, 0.9115], ["O", 0.7947, 0.9474, 0.7818], ["O", 0.3104, 0.1384, 0.6134], ["O", 0.2823, 0.642, 0.6131], ["Dy", 0.0597, 0.409, 0.9292], ["O", 0.4918, 0.8715, 0.8467], ["B", 0.1483, 0.5655, 0.6264], ["O", 0.3246, 0.2946, 0.7521], ["O", 0.1511, 0.5863, 0.8263], ["O", 0.976, 0.9791, 0.6125], ["O", 0.3445, 0.6575, 0.9668], ["O", 0.1995, 0.4662, 0.895], ["O", 0.7385, 0.1039, 0.6992], ["O", 0.3333, 0.9948, 0.6814], ["B", 0.3207, 0.2436, 0.7793], ["O", 0.6322, 0.0585, 0.7455], ["B", 0.2211, 0.3914, 0.8755], ["B", 0.8439, 0.9016, 0.6257], ["B", 0.6108, 0.1746, 0.6237], ["O", 0.6858, 0.7057, 0.8007], ["O", 0.3099, 0.9089, 0.8663], ["O", 0.1442, 0.1402, 0.6689], ["O", 0.6342, 0.8833, 0.9179], ["O", 0.4503, 0.6439, 0.9248], ["B", 0.4792, 0.7848, 0.8248], ["O", 0.5402, 0.4179, 0.7068], ["O", 0.004, 0.1542, 0.9247], ["O", 0.0121, 0.5269, 0.9677], ["Dy", 0.962, 0.551, 0.6824], ["B", 0.3807, 0.066, 0.9499], ["O", 0.5475, 0.1181, 0.8104], ["O", 0.1312, 0.5353, 0.6544], ["B", 0.2643, 0.9946, 0.8543], ["O", 0.2932, 0.3584, 0.7065], ["O", 0.6765, 0.8457, 0.9653], ["B", 0.7138, 0.2893, 0.8967], ["Dy", 0.1888, 0.9946, 0.6472], ["B", 0.4264, 0.1225, 0.8081], ["B", 0.0981, 0.7872, 0.742], ["O", 0.3347, 0.1505, 0.9658], ["O", 0.7318, 0.5114, 0.6715], ["O", 0.7634, 0.7611, 0.9271], ["O", 0.4853, 0.5329, 0.9654], ["O", 0.9341, 0.5949, 0.8267], ["O", 0.91, 0.1977, 0.661], ["Dy", 0.7207, 0.1241, 0.7866], ["B", 0.9597, 0.118, 0.9514], ["O", 0.9178, 0.1417, 0.8138], ["O", 0.8399, 0.1674, 0.6126], ["O", 0.3986, 0.1747, 0.7837], ["O", 0.0166, 0.7329, 0.6522], ["O", 0.5096, 0.5159, 0.6108], ["Dy", 0.8995, 0.7263, 0.7976], ["B", 0.6506, 0.0096, 0.7215], ["O", 0.3908, 0.6387, 0.8253], ["O", 0.1629, 0.3353, 0.6136], ["O", 0.6332, 0.2775, 0.919], ["O", 0.7107, 0.8397, 0.6123], ["B", 0.0749, 0.0759, 0.6959], ["O", 0.7485, 0.7973, 0.6993], ["B", 0.6952, 0.8318, 0.9371], ["O", 0.3155, 0.0767, 0.8296], ["B", 0.8656, 0.8604, 0.6825], ["O", 0.1442, 0.7943, 0.9657], ["O", 0.0097, 0.4064, 0.71], ["O", 0.8334, 0.8621, 0.6533], ["B", 0.6754, 0.3887, 0.9381], ["O", 0.9407, 0.3944, 0.8473], ["O", 0.5701, 0.8526, 0.8021], ["B", 0.0066, 0.5296, 0.8332], ["B", 0.8418, 0.3413, 0.8671], ["Dy", 0.1754, 0.0954, 0.9095], ["O", 0.87, 0.1654, 0.9644], ["O", 0.9946, 0.023, 0.9654], ["B", 0.8524, 0.5681, 0.7378], ["O", 0.689, 0.1835, 0.6475], ["O", 0.6912, 0.2838, 0.8679], ["O", 0.2307, 0.269, 0.8794], ["O", 0.7192, 0.5224, 0.9271], ["B", 0.6764, 0.4618, 0.6976], ["B", 0.4248, 0.6082, 0.9525], ["B", 0.0857, 0.6618, 0.9512], ["O", 0.166, 0.3522, 0.9651], ["B", 0.4224, 0.4053, 0.6925], ["O", 0.5765, 0.864, 0.7143], ["B", 0.9965, 0.7263, 0.6244], ["B", 0.4054, 0.8616, 0.869], ["O", 0.8637, 0.3316, 0.8969], ["Dy", 0.1389, 0.1687, 0.8347], ["O", 0.5346, 0.7252, 0.6722], ["O", 0.6468, 0.3036, 0.611], ["O", 0.8313, 0.6721, 0.9666], ["O", 0.9628, 0.1113, 0.703], ["O", 0.4214, 0.4303, 0.6648]]}, "structure_after_r2scan": {"lattice_angstrom": [[9.228, 5.328, 0.0], [-9.228, 5.328, 0.0], [0.0, 0.0, 47.415]], "sites_fractional": [["Si", 0.0048, 0.4994, 0.5776], ["Si", 0.1634, 0.8318, 0.5758], ["Si", 0.9962, 0.9985, 0.5774], ["Si", 0.1679, 0.3329, 0.5794], ["Si", 0.3279, 0.6626, 0.5782], ["Si", 0.3273, 0.1632, 0.5799], ["Si", 0.4969, 0.4984, 0.5796], ["Si", 0.6719, 0.8347, 0.5779], ["Si", 0.5005, 0.0061, 0.5781], ["Si", 0.6608, 0.3294, 0.5769], ["Si", 0.8386, 0.665, 0.5769], ["Si", 0.8337, 0.1682, 0.5776], ["C", 0.166, 0.6672, 0.5636], ["C", 0.3315, 0.9987, 0.5651], ["C", 0.1633, 0.1644, 0.5655], ["C", 0.3335, 0.5002, 0.5649], ["C", 0.5001, 0.8337, 0.5677], ["C", 0.4954, 0.3313, 0.5653], ["C", 0.6686, 0.665, 0.5659], ["C", 0.833, 0.0017, 0.5642], ["C", 0.6672, 0.1671, 0.5639], ["C", 0.8334, 0.4962, 0.5655], ["C", 0.9983, 0.8338, 0.5636], ["C", 0.001, 0.3327, 0.565], ["Si", 0.1666, 0.6664, 0.5244], ["Si", 0.3331, 0.0001, 0.525], ["Si", 0.166, 0.1664, 0.5254], ["Si", 0.3333, 0.4996, 0.5253], ["Si", 0.4999, 0.8333, 0.5257], ["Si", 0.4982, 0.3326, 0.5254], ["Si", 0.6669, 0.666, 0.5253], ["Si", 0.8337, 0.0007, 0.5246], ["Si", 0.6668, 0.1667, 0.5245], ["Si", 0.8333, 0.4989, 0.5249], ["Si", 0.9995, 0.8337, 0.5242], ["Si", 0.0004, 0.3332, 0.5251], ["C", 0.1667, 0.5, 0.5117], ["C", 0.3333, 0.8333, 0.5117], ["C", 0.1667, 1.0, 0.5117], ["C", 0.3333, 0.3333, 0.5117], ["C", 0.5, 0.6667, 0.5117], ["C", 0.5, 0.1667, 0.5117], ["C", 0.6667, 0.5, 0.5117], ["C", 0.8333, 0.8333, 0.5117], ["C", 0.6667, 1.0, 0.5117], ["C", 0.8333, 0.3333, 0.5117], ["C", 0.0, 0.6667, 0.5117], ["C", 0.0, 0.1667, 0.5117], ["Si", 0.1667, 0.5, 0.4718], ["Si", 0.3333, 0.8333, 0.4718], ["Si", 0.1667, 1.0, 0.4718], ["Si", 0.3333, 0.3333, 0.4718], ["Si", 0.5, 0.6667, 0.4718], ["Si", 0.5, 0.1667, 0.4718], ["Si", 0.6667, 0.5, 0.4718], ["Si", 0.8333, 0.8333, 0.4718], ["Si", 0.6667, 1.0, 0.4718], ["Si", 0.8333, 0.3333, 0.4718], ["Si", 0.0, 0.6667, 0.4718], ["Si", 0.0, 0.1667, 0.4718], ["C", 0.1667, 0.6667, 0.4585], ["C", 0.3333, 0.0, 0.4585], ["C", 0.1667, 0.1667, 0.4585], ["C", 0.3333, 0.5, 0.4585], ["C", 0.5, 0.8333, 0.4585], ["C", 0.5, 0.3333, 0.4585], ["C", 0.6667, 0.6667, 0.4585], ["C", 0.8333, 0.0, 0.4585], ["C", 0.6667, 0.1667, 0.4585], ["C", 0.8333, 0.5, 0.4585], ["C", 0.0, 0.8333, 0.4585], ["C", 0.0, 0.3333, 0.4585], ["Si", 0.1667, 0.6667, 0.4186], ["Si", 0.3333, 0.0, 0.4186], ["Si", 0.1667, 0.1667, 0.4186], ["Si", 0.3333, 0.5, 0.4186], ["Si", 0.5, 0.8333, 0.4186], ["Si", 0.5, 0.3333, 0.4186], ["Si", 0.6667, 0.6667, 0.4186], ["Si", 0.8333, 0.0, 0.4186], ["Si", 0.6667, 0.1667, 0.4186], ["Si", 0.8333, 0.5, 0.4186], ["Si", 0.0, 0.8333, 0.4186], ["Si", 0.0, 0.3333, 0.4186], ["C", 1.0, 0.5, 0.4055], ["C", 0.1667, 0.8333, 0.4055], ["C", 0.0, 0.0, 0.4055], ["C", 0.1667, 0.3333, 0.4055], ["C", 0.3333, 0.6667, 0.4055], ["C", 0.3333, 0.1667, 0.4055], ["C", 0.5, 0.5, 0.4055], ["C", 0.6667, 0.8333, 0.4055], ["C", 0.5, 1.0, 0.4055], ["C", 0.6667, 0.3333, 0.4055], ["C", 0.8333, 0.6667, 0.4055], ["C", 0.8333, 0.1667, 0.4055], ["Si", 1.0, 0.5, 0.3656], ["Si", 0.1667, 0.8333, 0.3656], ["Si", 0.0, 0.0, 0.3656], ["Si", 0.1667, 0.3333, 0.3656], ["Si", 0.3333, 0.6667, 0.3656], ["Si", 0.3333, 0.1667, 0.3656], ["Si", 0.5, 0.5, 0.3656], ["Si", 0.6667, 0.8333, 0.3656], ["Si", 0.5, 1.0, 0.3656], ["Si", 0.6667, 0.3333, 0.3656], ["Si", 0.8333, 0.6667, 0.3656], ["Si", 0.8333, 0.1667, 0.3656], ["C", 0.1667, 0.6667, 0.3523], ["C", 0.3333, 0.0, 0.3523], ["C", 0.1667, 0.1667, 0.3523], ["C", 0.3333, 0.5, 0.3523], ["C", 0.5, 0.8333, 0.3523], ["C", 0.5, 0.3333, 0.3523], ["C", 0.6667, 0.6667, 0.3523], ["C", 0.8333, 0.0, 0.3523], ["C", 0.6667, 0.1667, 0.3523], ["C", 0.8333, 0.5, 0.3523], ["C", 0.0, 0.8333, 0.3523], ["C", 0.0, 0.3333, 0.3523], ["H", 0.1667, 0.6667, 0.3297], ["H", 0.3333, 0.0, 0.3297], ["H", 0.1667, 0.1667, 0.3297], ["H", 0.3333, 0.5, 0.3297], ["H", 0.5, 0.8333, 0.3297], ["H", 0.5, 0.3333, 0.3297], ["H", 0.6667, 0.6667, 0.3297], ["H", 0.8333, 0.0, 0.3297], ["H", 0.6667, 0.1667, 0.3297], ["H", 0.8333, 0.5, 0.3297], ["H", 0.0, 0.8333, 0.3297], ["H", 0.0, 0.3333, 0.3297], ["Si", 0.0032, 0.5044, 0.0009], ["Si", 0.164, 0.827, 0.9998], ["Si", 0.0017, 0.0038, 0.9999], ["Si", 0.1739, 0.3441, 0.9984], ["Si", 0.3379, 0.6682, 0.0021], ["Si", 0.3331, 0.1649, 0.0002], ["Si", 0.4971, 0.5044, 0.0006], ["Si", 0.67, 0.8382, 0.0001], ["Si", 0.4956, 0.0047, 0.9983], ["Si", 0.6691, 0.338, 0.0], ["Si", 0.8324, 0.6685, 0.0004], ["Si", 0.843, 0.1682, 0.9984], ["C", 0.17, 0.6674, 0.0143], ["C", 0.3295, 0.9974, 0.0135], ["C", 0.169, 0.1717, 0.0121], ["C", 0.3349, 0.5022, 0.0152], ["C", 0.503, 0.8404, 0.0123], ["C", 0.5004, 0.3359, 0.0124], ["C", 0.6665, 0.669, 0.0131], ["C", 0.8354, 0.0018, 0.0136], ["C", 0.6707, 0.1686, 0.0107], ["C", 0.835, 0.5031, 0.0134], ["C", 0.0007, 0.8353, 0.0123], ["C", 0.0027, 0.3366, 0.0125], ["Si", 0.1674, 0.6667, 0.0535], ["Si", 0.3321, 0.9987, 0.053], ["Si", 0.1671, 0.1679, 0.0524], ["Si", 0.3331, 0.4996, 0.0538], ["Si", 0.5006, 0.8352, 0.0527], ["Si", 0.4998, 0.334, 0.0527], ["Si", 0.6664, 0.6669, 0.053], ["Si", 0.8336, 0.0004, 0.053], ["Si", 0.6678, 0.1666, 0.052], ["Si", 0.8335, 0.5003, 0.0531], ["Si", 0.0004, 0.8341, 0.0527], ["Si", 0.0005, 0.3337, 0.0526], ["C", 0.1667, 0.5, 0.0663], ["C", 0.3333, 0.8333, 0.0663], ["C", 0.1667, 1.0, 0.0663], ["C", 0.3333, 0.3333, 0.0663], ["C", 0.5, 0.6667, 0.0663], ["C", 0.5, 0.1667, 0.0663], ["C", 0.6667, 0.5, 0.0663], ["C", 0.8333, 0.8333, 0.0663], ["C", 0.6667, 1.0, 0.0663], ["C", 0.8333, 0.3333, 0.0663], ["C", 0.0, 0.6667, 0.0663], ["C", 0.0, 0.1667, 0.0663], ["Si", 0.1667, 0.5, 0.1062], ["Si", 0.3333, 0.8333, 0.1062], ["Si", 0.1667, 1.0, 0.1062], ["Si", 0.3333, 0.3333, 0.1062], ["Si", 0.5, 0.6667, 0.1062], ["Si", 0.5, 0.1667, 0.1062], ["Si", 0.6667, 0.5, 0.1062], ["Si", 0.8333, 0.8333, 0.1062], ["Si", 0.6667, 1.0, 0.1062], ["Si", 0.8333, 0.3333, 0.1062], ["Si", 0.0, 0.6667, 0.1062], ["Si", 0.0, 0.1667, 0.1062], ["C", 0.1667, 0.6667, 0.1195], ["C", 0.3333, 0.0, 0.1195], ["C", 0.1667, 0.1667, 0.1195], ["C", 0.3333, 0.5, 0.1195], ["C", 0.5, 0.8333, 0.1195], ["C", 0.5, 0.3333, 0.1195], ["C", 0.6667, 0.6667, 0.1195], ["C", 0.8333, 0.0, 0.1195], ["C", 0.6667, 0.1667, 0.1195], ["C", 0.8333, 0.5, 0.1195], ["C", 0.0, 0.8333, 0.1195], ["C", 0.0, 0.3333, 0.1195], ["Si", 0.1667, 0.6667, 0.1593], ["Si", 0.3333, 0.0, 0.1593], ["Si", 0.1667, 0.1667, 0.1593], ["Si", 0.3333, 0.5, 0.1593], ["Si", 0.5, 0.8333, 0.1593], ["Si", 0.5, 0.3333, 0.1593], ["Si", 0.6667, 0.6667, 0.1593], ["Si", 0.8333, 0.0, 0.1593], ["Si", 0.6667, 0.1667, 0.1593], ["Si", 0.8333, 0.5, 0.1593], ["Si", 0.0, 0.8333, 0.1593], ["Si", 0.0, 0.3333, 0.1593], ["C", 1.0, 0.5, 0.1725], ["C", 0.1667, 0.8333, 0.1725], ["C", 0.0, 0.0, 0.1725], ["C", 0.1667, 0.3333, 0.1725], ["C", 0.3333, 0.6667, 0.1725], ["C", 0.3333, 0.1667, 0.1725], ["C", 0.5, 0.5, 0.1725], ["C", 0.6667, 0.8333, 0.1725], ["C", 0.5, 1.0, 0.1725], ["C", 0.6667, 0.3333, 0.1725], ["C", 0.8333, 0.6667, 0.1725], ["C", 0.8333, 0.1667, 0.1725], ["Si", 1.0, 0.5, 0.2124], ["Si", 0.1667, 0.8333, 0.2124], ["Si", 0.0, 0.0, 0.2124], ["Si", 0.1667, 0.3333, 0.2124], ["Si", 0.3333, 0.6667, 0.2124], ["Si", 0.3333, 0.1667, 0.2124], ["Si", 0.5, 0.5, 0.2124], ["Si", 0.6667, 0.8333, 0.2124], ["Si", 0.5, 1.0, 0.2124], ["Si", 0.6667, 0.3333, 0.2124], ["Si", 0.8333, 0.6667, 0.2124], ["Si", 0.8333, 0.1667, 0.2124], ["C", 0.1667, 0.6667, 0.2257], ["C", 0.3333, 0.0, 0.2257], ["C", 0.1667, 0.1667, 0.2257], ["C", 0.3333, 0.5, 0.2257], ["C", 0.5, 0.8333, 0.2257], ["C", 0.5, 0.3333, 0.2257], ["C", 0.6667, 0.6667, 0.2257], ["C", 0.8333, 0.0, 0.2257], ["C", 0.6667, 0.1667, 0.2257], ["C", 0.8333, 0.5, 0.2257], ["C", 0.0, 0.8333, 0.2257], ["C", 0.0, 0.3333, 0.2257], ["H", 0.1667, 0.6667, 0.2483], ["H", 0.3333, 0.0, 0.2483], ["H", 0.1667, 0.1667, 0.2483], ["H", 0.3333, 0.5, 0.2483], ["H", 0.5, 0.8333, 0.2483], ["H", 0.5, 0.3333, 0.2483], ["H", 0.6667, 0.6667, 0.2483], ["H", 0.8333, 0.0, 0.2483], ["H", 0.6667, 0.1667, 0.2483], ["H", 0.8333, 0.5, 0.2483], ["H", 0.0, 0.8333, 0.2483], ["H", 0.0, 0.3333, 0.2483], ["B", 0.2968, 0.22, 0.7249], ["O", 0.0118, 0.9096, 0.8156], ["O", 0.1649, 0.107, 0.7185], ["B", 0.7596, 0.6353, 0.9409], ["O", 0.2621, 0.8768, 0.729], ["O", 0.8378, 0.4415, 0.7183], ["O", 0.2937, 0.215, 0.792], ["O", 0.5146, 0.0467, 0.6121], ["O", 0.8626, 0.532, 0.7658], ["B", 0.8498, 0.1013, 0.6867], ["O", 0.3493, 0.0493, 0.9235], ["O", 0.9373, 0.2598, 0.7552], ["B", 0.2955, 0.9465, 0.706], ["B", 0.9384, 0.9696, 0.8037], ["B", 0.6161, 0.7204, 0.6932], ["B", 0.2427, 0.4774, 0.8223], ["O", 0.1259, 0.6415, 0.9248], ["O", 0.8701, 0.6643, 0.6125], ["O", 0.0371, 0.6619, 0.7278], ["B", 0.7027, 0.7609, 0.7963], ["B", 0.0036, 0.326, 0.7335], ["Dy", 0.6625, 0.5503, 0.6462], ["B", 0.8015, 0.1692, 0.64], ["O", 0.1204, 0.7984, 0.7714], ["O", 0.4087, 0.7005, 0.8827], ["O", 0.4708, 0.0174, 0.9643], ["Dy", 0.2909, 0.3869, 0.6528], ["O", 0.2347, 0.3662, 0.8385], ["O", 0.1357, 0.8194, 0.6106], ["O", 0.6694, 0.3503, 0.966], ["O", 0.2105, 0.9857, 0.8662], ["O", 0.0163, 0.9247, 0.6846], ["O", 0.0325, 0.5149, 0.6124], ["B", 0.4419, 0.6916, 0.9097], ["O", 0.8218, 0.8903, 0.7847], ["O", 0.3085, 0.147, 0.6136], ["O", 0.2966, 0.6441, 0.6125], ["Dy", 0.0946, 0.4174, 0.9245], ["O", 0.4325, 0.7759, 0.8352], ["B", 0.1659, 0.5537, 0.626], ["O", 0.3792, 0.2175, 0.7459], ["O", 0.1335, 0.5059, 0.8195], ["O", 0.9716, 0.9716, 0.6132], ["O", 0.3487, 0.655, 0.9678], ["O", 0.1619, 0.4196, 0.8826], ["O", 0.7121, 0.0407, 0.6958], ["O", 0.3296, 0.0002, 0.6818], ["B", 0.3731, 0.1858, 0.7747], ["O", 0.6547, 0.9782, 0.7447], ["B", 0.2019, 0.3422, 0.8678], ["B", 0.836, 0.8882, 0.6254], ["B", 0.6084, 0.1788, 0.6241], ["O", 0.7175, 0.6525, 0.8047], ["O", 0.3685, 0.8917, 0.8692], ["O", 0.155, 0.1651, 0.6684], ["O", 0.5574, 0.8059, 0.9226], ["O", 0.3666, 0.5602, 0.9248], ["B", 0.4624, 0.7051, 0.8149], ["O", 0.5999, 0.3878, 0.7079], ["O", 0.0201, 0.1542, 0.9247], ["O", 0.0153, 0.5253, 0.9664], ["Dy", 0.0213, 0.5479, 0.6843], ["B", 0.3877, 0.0676, 0.9505], ["O", 0.606, 0.0775, 0.8112], ["O", 0.1664, 0.5218, 0.6537], ["B", 0.322, 0.9728, 0.8553], ["O", 0.3578, 0.3365, 0.7053], ["O", 0.6825, 0.8487, 0.9658], ["B", 0.7305, 0.2657, 0.8981], ["Dy", 0.1862, 0.0015, 0.6475], ["B", 0.4858, 0.0844, 0.8083], ["B", 0.1351, 0.7793, 0.7453], ["O", 0.3373, 0.1477, 0.966], ["O", 0.7885, 0.4712, 0.6725], ["O", 0.7251, 0.7276, 0.9275], ["O", 0.48, 0.5216, 0.9659], ["O", 0.9534, 0.5552, 0.835], ["O", 0.8887, 0.1617, 0.6597], ["Dy", 0.7638, 0.0759, 0.7833], ["B", 0.9667, 0.1136, 0.9508], ["O", 0.968, 0.1047, 0.8097], ["O", 0.8336, 0.166, 0.612], ["O", 0.4604, 0.1308, 0.7827], ["O", 0.029, 0.72, 0.6531], ["O", 0.5001, 0.502, 0.6138], ["Dy", 0.934, 0.6799, 0.802], ["B", 0.6485, 0.9398, 0.7183], ["O", 0.3713, 0.5639, 0.8087], ["O", 0.1744, 0.3405, 0.6131], ["O", 0.6555, 0.2655, 0.9203], ["O", 0.7067, 0.8442, 0.6122], ["B", 0.0775, 0.0885, 0.6941], ["O", 0.7667, 0.7601, 0.6978], ["B", 0.6553, 0.7942, 0.9393], ["O", 0.3756, 0.0481, 0.8296], ["B", 0.8733, 0.841, 0.6794], ["O", 0.1476, 0.7918, 0.9656], ["O", 0.0677, 0.4033, 0.7118], ["O", 0.8206, 0.8256, 0.6513], ["B", 0.6882, 0.3789, 0.9383], ["O", 0.923, 0.3228, 0.844], ["O", 0.5876, 0.7856, 0.7997], ["B", 0.0046, 0.4656, 0.8335], ["B", 0.8417, 0.2909, 0.8668], ["Dy", 0.1737, 0.0641, 0.9072], ["O", 0.8837, 0.1674, 0.9642], ["O", 0.9986, 0.018, 0.9652], ["B", 0.906, 0.5444, 0.7403], ["O", 0.684, 0.1806, 0.6474], ["O", 0.6921, 0.2083, 0.8712], ["O", 0.2144, 0.2257, 0.8762], ["O", 0.7295, 0.5109, 0.9268], ["B", 0.7347, 0.4287, 0.699], ["B", 0.3802, 0.5575, 0.9546], ["B", 0.1009, 0.6602, 0.9511], ["O", 0.1962, 0.3775, 0.9645], ["B", 0.4814, 0.3586, 0.6919], ["O", 0.5686, 0.7955, 0.7083], ["B", 0.0093, 0.7211, 0.6255], ["B", 0.4054, 0.7911, 0.8625], ["O", 0.8836, 0.339, 0.8957], ["Dy", 0.1905, 0.1275, 0.8303], ["O", 0.5394, 0.6141, 0.6743], ["O", 0.6477, 0.3119, 0.6119], ["O", 0.8284, 0.6685, 0.9661], ["O", 0.9536, 0.0979, 0.7023], ["O", 0.4797, 0.3496, 0.6632]]}, "definitions": "The barrier for holes is the channel's valence edge less the insulator's, and that for electrons is the insulator's conduction edge less the channel's. By our own rule, the glass's valence edge passes over one filled level for every 20 anions, which in oxides usually puts it 0.2 to 0.7 eV under the highest, and with nitrogen can put it further. Its conduction edge passes over up to as many empty levels that are spread over fewer than ten atoms.", "run_times": ["r²SCAN and HSE06 on the channel's crystal in our DFT code (8 atoms): 8 s on 16 vCPUs (Intel Xeon).", "melt, quench and vibrations of the glass with PET-MAD, 6 runs (125 atoms): 2,394 to 2,657 s each on 4 vCPUs (AMD EPYC).", "r²SCAN relaxation of the glass in our DFT code, 6 runs (125 atoms): 428 to 557 s each on 16 vCPUs (AMD EPYC, Intel Xeon).", "levels of the glass in our DFT code, once with HSE06 and twice with dielectric-dependent PBE0, 6 runs (125 atoms): 253 to 632 s each on 16 vCPUs (AMD EPYC, Intel Xeon).", "melt and quench of the insulator on the channel with PET-MAD, 10 runs (295 atoms): 1,075 to 2,042 s each on 16 vCPUs (AMD EPYC, Intel Xeon).", "r²SCAN relaxation of the stack in our DFT code, 10 runs (391 atoms): 254 to 559 s each on 16 vCPUs (AMD EPYC, Intel Xeon)."]}